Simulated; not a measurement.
{"formula": "Hf4Al3", "space_group": "P6/mmm", "property": "electron–phonon coupling and superconductivity", "method": {"name": "Harmonic phonons and their coupling to the electrons by linear response in r²SCAN, without spin–orbit coupling, and then the isotropic Eliashberg equations, with an assumed μ* of 0.13, the conventional value (arXiv:cond-mat/9604124), which we take at the phonons' root mean square energy", "program": "dft", "known_error": "In our tests on 39 superconductors it gave 0.3 to 5.5 times the measured transition temperature, and typically 1.3 times, on 20 its λ was typically 1.5 times the value inferred from experiment, and a few metals that hardly superconduct, or don't, got transitions of up to 12 K."}, "notes": ["The mesh of phonons stands for a supercell 16 Å wide. The electrons' smearing of 0.4 eV, with which the phonons were calculated, can hide a weak charge-density wave. For the sums over the Fermi surface, the phonons and their coupling were interpolated onto a much denser mesh.", "A transition temperature of zero means that none was found down to 0.1 K."], "caution": "Some of these results are doubtful; see the notes after them.", "values": {"electron_phonon_coupling_lambda": 0.2, "lambda_by_the_element_that_moves": {"Hf": 0.17, "Al": 0.03}, "three_lowest_branches_share_of_lambda_percent": 21, "most_strongly_coupled_share_of_the_zone_that_gives_half_of_lambda_percent": 36, "superconducting_temperature_K": 0.0, "superconducting_temperature_at_other_mu_star_K": {"0.10": 0, "0.16": 0}, "superconducting_temperature_anisotropic_K": 0.0, "sommerfeld_coefficient_with_phonon_enhancement_mJ_per_K2_per_mol_of_formula_units": 6.5, "states_of_both_spins_at_fermi_level_per_eV_per_atom": 0.33, "plasma_energy_eV": 3.5, "root_mean_square_fermi_speed_1e6_m_per_s": 0.52, "coupling_weighted_logarithmic_mean_phonon_energy_meV": 16, "coupling_weighted_root_mean_square_phonon_energy_meV": 19, "lambda_times_mean_square_phonon_energy_meV2": 73, "phonon_energy_below_which_half_of_lambda_lies_meV": 14, "highest_phonon_energy_meV": 53}, "structure": {"cell": {"a": 5.338, "c": 5.404}, "sites": [["Hf", "2c", "1/3", "2/3", 0], ["Hf", "2e", 0, 0, 0.2401], ["Al", "3g", 0.5, 0, 0.5]], "relaxed_in": "r²SCAN", "starting_structure": "a calculated one from the Materials Project"}, "ground_state": {"method": "r²SCAN", "program": "dft", "energy_above_hull_meV_per_atom": 0, "magnetic_order": "none"}, "notes_on_the_results": {"notes": ["With an eighth of the points on the mesh for the Fermi surface, λ comes out 11% lower. That is usually mostly the coarser mesh's own error, and no error bar. The full mesh's density of states is within 3% of the converged one. The phonons' own mesh wasn't refined. The phonons were calculated directly at none of the wavevectors that would double the primitive cell, so an instability there could be missed."]}, "run_times": {"this_property": ["r²SCAN single point, 2 runs (7 atoms): 7 s (5×5×5 k-mesh) and 13 s (9×9×9 k-mesh) on 4 vCPUs (AMD EPYC).", "r²SCAN relaxation (7 atoms, 7×7×7 k-mesh, 3 steps): 9 s on 4 vCPUs (AMD EPYC).", "r²SCAN DFPT electron–phonon coupling with its ground state, Boltzmann resistivity and Eliashberg equations (7 atoms, 6×6×6 k-mesh, 3×3×3 q-mesh, 16×16×16 fine k- and q-mesh): 80 min on 60 vCPUs (Intel Xeon).", "Together these used 80 vCPU-hours."]}}